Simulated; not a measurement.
{"formula": "SrCrO4", "space_group": "P2_1/c", "property": "the gap and the moments in a hybrid functional", "method": {"name": "a hybrid functional, starting from the crystal as relaxed in r²SCAN", "program": "dft", "settings": {"hybrid": "r2SCANh"}, "run_in": "r²SCANh", "as_run": ["The DFT code calculated the crystal as relaxed in r²SCAN, with no atom moved, in r²SCANh, which has 10% exact exchange at every range, with the rest of exchange and correlation from r²SCAN."], "in_general": "Bands and any moments are made self-consistent in the hybrid from the ground state's magnetic order, with atoms held and without spin–orbit coupling. The less a crystal screens, the more exact exchange it needs. In our tests against 125 nonmagnetic solids' measured gaps, HSE06 was mostly nearer where PBE0 gave under 5 eV, which averaged 0.5 too wide. PBE0 was nearer above. Beyond 6.5 eV both fell short. The DFT code gives the levels and the moments, and our own scripts find the band edges among them."}, "notes": ["The DFT code calculated the crystal as relaxed in r²SCAN, with no atom moved, in r²SCANh, which has 10% exact exchange at every range, with the rest of exchange and correlation from r²SCAN."], "structure": {"cell": {"a": 6.734, "b": 7.392, "c": 8.595, "beta": 126.57}, "sites": [["Sr", "4e", 0.1709, 0.1578, 0.2731], ["Cr", "4e", 0.3119, 0.6652, 0.1971], ["O", "4e", 0.1199, 0.6618, 0.6197], ["O", "4e", 0.2003, 0.5046, 0.2568], ["O", "4e", 0.33, 0.6019, 0.0238], ["O", "4e", 0.4071, 0.2202, 0.1217]], "relaxed_in": "r²SCAN", "starting_structure": "a measured one from the Crystallography Open Database"}, "values": {"band_gap_by_r²SCANh_in_eV": 3.97}, "notes_on_the_results": {"notes": ["Band gap (r²SCANh): 3.97 eV, indirect, from the zone-boundary point k = (0.5, 0, 0) to a point near k = (0.25, 0.19, 0.17). At their nearest, the two edges' k-points lie 0.28 Å⁻¹ apart. The least direct gap is 3.99 eV, at a point near k = (0.5, 0.09, 0). r²SCAN's own gap is 3.12 eV, from the zone-boundary point k = (0.5, 0, 0) to a point near k = (0.1, 0.17, 0.13), and its least direct gap is 3.15 eV. Here k is in the reciprocal axes of the conventional cell."]}, "run_times": {"this_calculation": ["r²SCANh single point with band energies (24 atoms, 20 k-points, bands at 10 k-points): 37 s on 16 vCPUs (AMD EPYC)."]}}